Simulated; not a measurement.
{"material": "amorphous Sc₀.₇Ca₀.₃O₁.₃₅ on Si", "family": "amorphous insulators on silicon, germanium and other cubic channels", "design": {"channel": "Si", "host": "Sc", "guest": "Ca", "share": 0.3, "nitrogen": 0}, "what": "one cell of amorphous Sc₀.₇Ca₀.₃O₁.₃₅", "formula": "Ca14Sc32O62", "method": "Quenched from the melt with the learned potential PET-MAD, which also gave the vibrations, and relaxed with its cell in r²SCAN (our DFT code). The gap with vibrations is from one snapshot, so its difference from the gap at rest is noisy. A gap is at Γ. It passes over one filled level for every 20 anions, and up to as many empty ones that are spread over fewer than ten atoms. Our DFT code is version 0.2.0, and VASP is version 6.6.1, in our patched build r10. PET-MAD gives forces in two ways, as the gradient of its energy and by a quicker direct prediction, which needn't agree with it. This cell was quenched with the gradient, and the glasses in the method's own check against measurements with the direct forces. The optical permittivity is from r²SCAN in VASP.", "check_against_measurements": {"summary": "This method failed its check, against internal photoemission from one group on 12 channels and photoemission from seven groups on silicon. Between channels, a change in the insulator's conduction edge over the channel's valence edge was 0.68 eV off (root mean square), where 0.5 was allowed and predicting no change gives 0.70. A change of insulator was 0.69 eV off for electrons, against 0.64, and 0.87 for holes, against 0.92. Without silica, both were about twice as far off as predicting no change. Against internal photoemission, the conduction edges of insulators other than silica lay 0.5 eV too low on silicon, on average, and 0.5 eV too high on germanium. Barriers for holes were 0.7 eV too high on average, and Al₂O₃'s and HfO₂'s on silicon 0.9 to 2.3 eV too high. Nine of the alloy channels weren't compared, SiGe among them. The channel's gap, which the barrier for electrons subtracts, is unchecked, as are the density, the permittivity and the bonds.", "properties": {}}, "caveats": ["By our own rule, a cell is partly crystallised if its cations' strongest Bragg peak is over half a perfect crystal's. Glassy ones have 0.15 to 0.4 of it, and some lie between.", "The hybrid's gaps of these glasses can miss those of real films by about 2 eV either way. Silica's is 9.9 eV against a measured 8.9 (Afanas'ev and Stesmans, 2000)."], "quench_ps": 14.1, "partly_crystallised": false, "density_g_cm3": 3.444, "optical_permittivity_zz": 3.839, "gap_ev": {"r2scan": 4.335, "hse06": 5.416, "dielectric_dependent_pbe0": 6.256, "dielectric_dependent_pbe0_with_vibrations": 6.092}, "cations": {"Ca": {"anions_around": 5.857, "median_bond_angstrom": 2.336}, "Sc": {"anions_around": 5.781, "median_bond_angstrom": 2.101}}, "largest_force_left_ev_angstrom": 0.042, "structure_from_learned_potential": {"lattice_angstrom": [[11.354, 0.0, 0.0], [0.0, 11.354, 0.0], [0.0, 0.0, 11.354]], "sites_fractional": [["Sc", 0.6058, 0.4961, 0.8075], ["O", 0.521, 0.5083, 0.9951], ["O", 0.245, 0.8207, 0.599], ["Sc", 0.5679, 0.7266, 0.4091], ["Ca", 0.2469, 0.8919, 0.4126], ["Sc", 0.3139, 0.4354, 0.4138], ["O", 0.0139, 0.2274, 0.8666], ["Sc", 0.6018, 0.49, 0.2874], ["Sc", 0.6115, 0.6614, 0.0582], ["O", 0.2369, 0.0371, 0.8239], ["Ca", 0.2242, 0.0992, 0.1933], ["O", 0.9648, 0.4169, 0.6981], ["Sc", 0.5006, 0.9048, 0.2185], ["Ca", 0.6674, 0.9782, 0.5059], ["Sc", 0.1384, 0.2709, 0.9866], ["Ca", 0.6233, 0.2968, 0.5464], ["Sc", 0.8564, 0.5428, 0.0464], ["Sc", 0.1079, 0.3636, 0.2325], ["Sc", 0.0928, 0.2988, 0.7169], ["O", 0.5786, 0.6859, 0.8614], ["O", 0.712, 0.5647, 0.6845], ["O", 0.9195, 0.9701, 0.1755], ["O", 0.064, 0.841, 0.8607], ["Sc", 0.4931, 0.1379, 0.0822], ["O", 0.5723, 0.1336, 0.4378], ["O", 0.4322, 0.3352, 0.504], ["Ca", 0.2361, 0.8636, 0.9425], ["O", 0.1585, 0.7469, 0.3042], ["O", 0.018, 0.2751, 0.3675], ["O", 0.9563, 0.6477, 0.6069], ["O", 0.1788, 0.4249, 0.0554], ["O", 0.7599, 0.4616, 0.9141], ["O", 0.4306, 0.515, 0.7498], ["O", 0.302, 0.0775, 0.4935], ["Sc", 0.3062, 0.657, 0.2442], ["O", 0.3999, 0.7896, 0.3207], ["Sc", 0.6406, 0.7284, 0.6801], ["O", 0.0524, 0.1591, 0.6158], ["O", 0.1796, 0.5127, 0.3077], ["Ca", 0.074, 0.5022, 0.5381], ["O", 0.616, 0.9114, 0.7314], ["Sc", 0.7936, 0.9314, 0.7517], ["O", 0.2782, 0.554, 0.5422], ["Sc", 0.3385, 0.6759, 0.6475], ["Sc", 0.5909, 0.1825, 0.8161], ["Sc", 0.6717, 0.1785, 0.2878], ["O", 0.9419, 0.5308, 0.401], ["Sc", 0.5285, 0.8699, 0.8858], ["O", 0.7849, 0.7079, 0.0539], ["Ca", 0.0389, 0.0344, 0.8139], ["O", 0.497, 0.2738, 0.9431], ["O", 0.5287, 0.8257, 0.0576], ["Ca", 0.3798, 0.3979, 0.093], ["O", 0.9093, 0.7493, 0.3267], ["O", 0.7212, 0.7873, 0.5349], ["Sc", 0.1354, 0.5912, 0.9858], ["O", 0.8187, 0.2143, 0.1999], ["O", 0.242, 0.3103, 0.8165], ["O", 0.413, 0.0632, 0.2407], ["O", 0.4351, 0.1919, 0.7136], ["O", 0.9663, 0.5951, 0.9083], ["O", 0.8196, 0.0859, 0.407], ["Ca", 0.8517, 0.3888, 0.3016], ["O", 0.9746, 0.4791, 0.1657], ["O", 0.6298, 0.0455, 0.1531], ["O", 0.1955, 0.9266, 0.1201], ["O", 0.679, 0.5843, 0.4154], ["O", 0.2264, 0.6219, 0.8391], ["Sc", 0.0621, 0.8628, 0.2001], ["Sc", 0.4099, 0.1722, 0.398], ["Sc", 0.8977, 0.0976, 0.5643], ["Sc", 0.026, 0.6212, 0.2739], ["O", 0.4922, 0.7227, 0.5759], ["O", 0.2006, 0.3354, 0.5721], ["Ca", 0.8043, 0.0813, 0.0502], ["Sc", 0.8365, 0.6613, 0.466], ["O", 0.9345, 0.9504, 0.6459], ["Ca", 0.3491, 0.9788, 0.6719], ["O", 0.4867, 0.0461, 0.9154], ["Ca", 0.8316, 0.3005, 0.8058], ["O", 0.3028, 0.6435, 0.0644], ["O", 0.5877, 0.6688, 0.2281], ["O", 0.7169, 0.2143, 0.9414], ["Ca", 0.7744, 0.8363, 0.221], ["Sc", 0.9509, 0.1196, 0.2771], ["O", 0.7189, 0.4754, 0.1487], ["Sc", 0.3447, 0.1678, 0.8678], ["O", 0.5486, 0.2832, 0.1715], ["O", 0.6204, 0.8824, 0.3415], ["Sc", 0.9205, 0.7834, 0.9396], ["O", 0.8585, 0.9598, 0.9063], ["O", 0.0355, 0.716, 0.0946], ["O", 0.3008, 0.1993, 0.0404], ["O", 0.6367, 0.335, 0.7392], ["Sc", 0.151, 0.1864, 0.4623], ["O", 0.069, 0.2135, 0.1376], ["O", 0.0999, 0.039, 0.3522], ["O", 0.8225, 0.7572, 0.7854], ["Sc", 0.6449, 0.3566, 0.0288], ["Sc", 0.878, 0.5785, 0.748], ["Ca", 0.0603, 0.7966, 0.6701], ["O", 0.7613, 0.1195, 0.6746], ["O", 0.3836, 0.801, 0.8197], ["O", 0.2615, 0.2729, 0.3264], ["Sc", 0.3926, 0.6259, 0.8987], ["O", 0.6762, 0.3418, 0.3662], ["O", 0.4167, 0.5055, 0.2852], ["Sc", 0.3588, 0.3597, 0.6715]]}, "structure_after_r2scan": {"lattice_angstrom": [[11.629, 0.275, -0.086], [0.275, 11.033, -0.251], [-0.086, -0.251, 11.255]], "sites_fractional": [["Sc", 0.6095, 0.491, 0.8038], ["O", 0.5264, 0.5133, 0.9869], ["O", 0.2456, 0.8164, 0.6085], ["Sc", 0.5608, 0.7346, 0.4036], ["Ca", 0.238, 0.8833, 0.4244], ["Sc", 0.299, 0.443, 0.4133], ["O", 0.0108, 0.2192, 0.8667], ["Sc", 0.5885, 0.486, 0.2736], ["Sc", 0.6179, 0.6626, 0.0613], ["O", 0.2317, 0.0434, 0.8282], ["Ca", 0.2348, 0.1009, 0.1923], ["O", 0.9498, 0.3942, 0.6926], ["Sc", 0.5114, 0.921, 0.2221], ["Ca", 0.6649, 0.9971, 0.5174], ["Sc", 0.132, 0.276, 0.9862], ["Ca", 0.6088, 0.3431, 0.5419], ["Sc", 0.8606, 0.5431, 0.044], ["Sc", 0.1001, 0.3627, 0.2362], ["Sc", 0.0839, 0.281, 0.7173], ["O", 0.5861, 0.687, 0.8629], ["O", 0.703, 0.5531, 0.674], ["O", 0.935, 0.9687, 0.1527], ["O", 0.071, 0.8247, 0.8878], ["Sc", 0.4928, 0.1533, 0.0861], ["O", 0.5756, 0.1518, 0.4392], ["O", 0.4184, 0.3406, 0.5086], ["Ca", 0.2477, 0.8729, 0.9385], ["O", 0.1787, 0.7361, 0.2946], ["O", 0.0127, 0.2771, 0.3673], ["O", 0.9501, 0.6314, 0.6167], ["O", 0.1671, 0.437, 0.0599], ["O", 0.7631, 0.4581, 0.9058], ["O", 0.4369, 0.5162, 0.7476], ["O", 0.3024, 0.072, 0.4891], ["Sc", 0.3417, 0.6817, 0.2278], ["O", 0.4053, 0.8227, 0.3288], ["Sc", 0.6417, 0.7279, 0.6862], ["O", 0.053, 0.135, 0.6051], ["O", 0.1473, 0.4995, 0.3443], ["Ca", 0.0462, 0.4711, 0.5258], ["O", 0.6209, 0.9323, 0.7483], ["Sc", 0.806, 0.9129, 0.7313], ["O", 0.2733, 0.5389, 0.5698], ["Sc", 0.3502, 0.6766, 0.6509], ["Sc", 0.5745, 0.1734, 0.8131], ["Sc", 0.6826, 0.1778, 0.2949], ["O", 0.927, 0.5433, 0.395], ["Sc", 0.534, 0.8764, 0.8904], ["O", 0.7867, 0.7162, 0.0674], ["Ca", 0.0384, 0.0176, 0.8097], ["O", 0.4896, 0.2808, 0.9403], ["O", 0.5279, 0.8298, 0.0619], ["Ca", 0.37, 0.4144, 0.0804], ["O", 0.9287, 0.7734, 0.3505], ["O", 0.7364, 0.809, 0.5676], ["Sc", 0.137, 0.6057, 0.9787], ["O", 0.8174, 0.219, 0.1942], ["O", 0.2278, 0.3203, 0.8218], ["O", 0.4226, 0.0847, 0.2377], ["O", 0.421, 0.1864, 0.7153], ["O", 0.9694, 0.5883, 0.9075], ["O", 0.823, 0.0645, 0.3819], ["Ca", 0.8399, 0.4041, 0.2961], ["O", 0.9665, 0.4772, 0.1694], ["O", 0.6347, 0.0509, 0.1558], ["O", 0.2182, 0.915, 0.1262], ["O", 0.6811, 0.602, 0.3977], ["O", 0.2335, 0.6341, 0.8287], ["Sc", 0.0806, 0.8655, 0.198], ["Sc", 0.4077, 0.1765, 0.4083], ["Sc", 0.9281, 0.0365, 0.5365], ["Sc", 0.0293, 0.6277, 0.2795], ["O", 0.4983, 0.7262, 0.5746], ["O", 0.1869, 0.3235, 0.5775], ["Ca", 0.8009, 0.0787, 0.0408], ["Sc", 0.8423, 0.6794, 0.4737], ["O", 0.9643, 0.9059, 0.6464], ["Ca", 0.3459, 0.9807, 0.6728], ["O", 0.4742, 0.0499, 0.9262], ["Ca", 0.8252, 0.2691, 0.7882], ["O", 0.3093, 0.6383, 0.0536], ["O", 0.5375, 0.6604, 0.2207], ["O", 0.7058, 0.2067, 0.9333], ["Ca", 0.7977, 0.87, 0.2436], ["Sc", 0.955, 0.1252, 0.2622], ["O", 0.7119, 0.491, 0.1416], ["Sc", 0.338, 0.1767, 0.8706], ["O", 0.5492, 0.3102, 0.1673], ["O", 0.6305, 0.8816, 0.3459], ["Sc", 0.9157, 0.7891, 0.9493], ["O", 0.8663, 0.9601, 0.8919], ["O", 0.0331, 0.7103, 0.1045], ["O", 0.2999, 0.2133, 0.0465], ["O", 0.6346, 0.3171, 0.7334], ["Sc", 0.1491, 0.1805, 0.4603], ["O", 0.0714, 0.2067, 0.1351], ["O", 0.0946, 0.027, 0.3475], ["O", 0.8131, 0.7429, 0.7992], ["Sc", 0.6423, 0.3606, 0.0225], ["Sc", 0.8696, 0.5619, 0.752], ["Ca", 0.0872, 0.7447, 0.6981], ["O", 0.799, 0.0848, 0.6476], ["O", 0.394, 0.8042, 0.8153], ["O", 0.2545, 0.2691, 0.3325], ["Sc", 0.3998, 0.6314, 0.8957], ["O", 0.6749, 0.3521, 0.3641], ["O", 0.3954, 0.5091, 0.2862], ["Sc", 0.3346, 0.3752, 0.6706]]}, "run_times": ["r²SCAN and HSE06 on the channel's crystal in our DFT code (8 atoms): 26 s on 16 vCPUs (Intel Xeon).", "melt and quench of the insulator on the channel with PET-MAD, 10 runs (224 atoms): 465 to 1,278 s each on 16 vCPUs (AMD EPYC, Intel Xeon).", "r²SCAN relaxation of the stack in our DFT code, 10 runs (224 atoms): 118 to 238 s each on 16 vCPUs (AMD EPYC, Intel Xeon).", "melt, quench and vibrations of the glass with PET-MAD, on its energy's gradient, 6 runs (108 atoms): 5,181 to 5,277 s each on 4 vCPUs (AMD EPYC).", "r²SCAN relaxation of the glass in our DFT code, 6 runs (108 atoms): 144 to 1,000 s each on 16 vCPUs (AMD EPYC, Intel Xeon).", "levels of the glass in our DFT code, once with HSE06 and twice with dielectric-dependent PBE0, 6 runs (108 atoms): 288 to 733 s each on 16 vCPUs (AMD EPYC, Intel Xeon)."]}